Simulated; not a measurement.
{"formula": "NbSb2", "space_group": "I4/mcm", "property": "orbital make-up of the electronic states", "method": {"name": "r²SCAN, with Löwdin's projections of the states", "program": "our DFT code", "known_error": "In our tests on 61 crystals, our DFT code and VASP agreed within 0.05 eV on a centre and 1 point on a share nine times in ten, but another choice of orbitals often changes a share by 10 to 60% of itself, and typically moves a centre by 0.1 eV, or by 0.3 for an early metal's d and 0.7 for a metal's p."}, "notes": ["Our DFT code projects the states on free atoms' orbitals, made orthogonal by Löwdin's method, and our own script averages over energy, so counts and shares are approximate.", "A shell's centre is the mean energy of the middle 80% of its filled states, over all its element's atoms, and its marks are the means around their 10% and 90% points. Its count includes its share of the bonds, so a formally empty shell has one too.", "Energies are from the Fermi level, and states are counted down to −17 eV. A shell may have gaps between its marks, so its centre is a mean and needn't be a level. Weight in a distant band can pull a mark far out, and the centre too.", "Densities of states are of both spins, and are converged to about 5%, except beside narrow peaks and in dips. Those at the Fermi level are averaged over about 0.1 eV, so beside a steep edge they take in its tail.", "The rest of the states lies in shells that aren't named, such as most elements' outer s, or in no orbital, as between the atoms. Most metals' empty p shells aren't projected on, so their neighbours' counts and shares take in part of that weight.", "These states are calculated without spin–orbit coupling, which would split Sb 5p."], "caution": "The crystal's structure or ground state is in some doubt; see the notes after the results.", "structure": {"cell": {"a": 6.72, "c": 5.903}, "sites": [["Nb", "4a", 0, 0, 0.25], ["Sb", "8h", 0.1516, 0.6516, 0]], "relaxed_in": "r²SCAN", "starting_structure": "a calculated one from the Alexandria database"}, "values": {"filled_shells": {"Nb 4d": {"electrons_per_atom": 4.5, "centre_eV": -2.69, "lower_mark_eV": -6.7, "upper_mark_eV": -0.6}, "Sb 5s": {"electrons_per_atom": 1.6, "centre_eV": -9.93, "lower_mark_eV": -12.1, "upper_mark_eV": -5.9}, "Sb 5p": {"electrons_per_atom": 3.3, "centre_eV": -3.66, "lower_mark_eV": -7.4, "upper_mark_eV": -1.4}}, "states_at_the_fermi_level_per_eV_per_atom": 0.63, "mean_states_per_eV_per_atom_in_ranges_from_the_fermi_level": {"−1.5 to 0 eV": 0.37, "−0.3 to 0 eV": 0.59, "0 to 0.3 eV": 0.65, "0 to 1.5 eV": 0.7}, "shares_at_the_fermi_level_percent": {"Nb 4d": 61, "Sb 5p": 27, "Sb 5s": 5, "the rest": 6}, "states_at_the_fermi_level_per_eV_per_atom_of_its_element": {"Nb 4d": 1.16, "Sb 5s": 0.049, "Sb 5p": 0.26}}, "ground_state": {"method": "r²SCAN", "program": "our DFT code", "energy_above_hull_meV_per_atom": 103, "magnetic_order": "none"}, "notes_on_the_results": {"notes": ["Within 1.5 eV of the Fermi level the density of states, per eV and atom and averaged over about 0.1 eV, is highest (0.86) at the upper end of that range. Within 1.5 eV of the Fermi level it is lowest (0.15) at −0.80 eV.", "The remaining notes are on the crystal's structure and ground state.", "The crystal lies 103 meV per atom above another structure of this formula, a measured one (COD 2009932) in space group C2/m."]}, "run_times": {"this_property": ["Our DFT code, r²SCAN single point with density of states (6 atoms, 8×8×8 k-mesh, 15×15×15 k-mesh for the density of states): 23 s on 16 vCPUs (Intel Xeon)."]}}